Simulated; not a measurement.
{"formula": "C14H4S12", "space_group": "P-1", "property": "spin–orbit splittings at the band edges", "method": {"name": "r²SCAN with spin–orbit coupling", "program": "dft", "known_error": "In our tests on 11 semiconductors with no atom heavier than tellurium, r²SCAN's split-off energies were typically 5% under the measured ones (in Carrier and Wei, arXiv:cond-mat/0403409), while its gaps are usually too narrow, and its spin splittings have had only one test against measurement (Sakano et al., arXiv:1205.3005)."}, "notes": ["The bands, and so the gap, were made self-consistent with spin–orbit coupling, with no atom moved.", "The crystal has an inversion, which with time reversal keeps every level twofold, so no band's spins are split.", "Coordinates of k are in the reciprocal axes of the conventional cell."], "caution": "The crystal's structure or ground state is in some doubt; see the notes after the results.", "structure": {"cell": {"a": 6.149, "b": 6.371, "c": 12.144, "alpha": 97.68, "beta": 103.71, "gamma": 97.61}, "sites": [["C", "2i", 0.0014, 0.0953, 0.4818], ["C", "2i", 0.228, 0.494, 0.9727], ["C", "2i", 0.2323, 0.3061, 1.0085], ["C", "2i", 0.2626, 0.9016, 0.3839], ["C", "2i", 0.3161, 0.3267, 0.7765], ["C", "2i", 0.3208, 0.1359, 0.8125], ["C", "2i", 0.4014, 0.8481, 0.3173], ["H", "2i", 0.2707, 0.2948, 0.0991], ["H", "2i", 0.2614, 0.6449, 0.0321], ["S", "2i", 0.1597, 0.7268, 0.4682], ["S", "2i", 0.166, 0.1507, 0.3875], ["S", "2i", 0.1682, 0.5193, 0.8264], ["S", "2i", 0.1818, 0.059, 0.9146], ["S", "2i", 0.4878, 0.0195, 0.2279], ["S", "2i", 0.4966, 0.5998, 0.3059]], "relaxed_in": "r²SCAN+rVV10", "starting_structure": "a measured one from the Crystallography Open Database"}, "values": {"r²SCAN_gap_without_the_coupling_eV": 1.19, "r²SCAN_gap_with_the_coupling_eV": 1.19, "valence_top_at": "near k = (0, 0.08, 0.25)", "conduction_bottom_at": "zone-boundary point k = (0, 0.5, −0.5)", "valence_spin_splitting_meV": 0, "valence_spin_splitting_coefficient_α_eV_Å": 0, "conduction_spin_splitting_meV": 0, "conduction_spin_splitting_coefficient_α_eV_Å": 0}, "ground_state": {"method": "r²SCAN+rVV10", "program": "dft", "energy_above_hull_meV_per_atom": 365, "magnetic_order": "none"}, "notes_on_the_results": {"notes": ["Without the coupling, neither edge is a threefold level that lies clear of the other bands, so no split-off energy is given.", "The remaining notes are on the crystal's structure and ground state.", "In our tests on crystals of molecules, so narrow a gap in r²SCAN+rVV10 was typically 25 to 40% narrower than HSE06's, which may itself be too narrow."]}, "run_times": {"this_property": ["r²SCAN single point, 2 runs (30 atoms): 6 s (24 k-points) and 14 s (108 k-points) on 16 vCPUs (AMD EPYC).", "r²SCAN single point with band energies, 3 runs (30 atoms, 24 k-points): from 8 s (bands at 30 k-points) to 15 s (bands at 69 k-points) on 16 vCPUs (AMD EPYC), summing to 36 s.", "r²SCAN+SOC single point with band energies (30 atoms, 24 k-points, with a search for the band edges over many further k-points): 21 s on 16 vCPUs (AMD EPYC).", "Together these used 21 vCPU-minutes."]}}